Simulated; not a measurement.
{"formula": "YPd5Al", "space_group": "P4/mmm", "property": "electric field gradients and quadrupole couplings", "method": {"name": "r²SCAN", "program": "our DFT code", "known_error": "In our tests on 74 crystals, 83 quadrupole couplings of various elements lay typically 10% from the measured ones, and within 25% four times in five, though small ones can be far off."}, "notes": ["The gradients are for atoms at rest. Vzz is the tensor's principal value of largest size. A coupling is the size of eQVzz/h, for the isotope's tabulated quadrupole moment Q (Stone, IAEA, INDC(NDS)-0833, 2021). A site's number counts its element's sites in the structure's order."], "caution": "Some of these results are doubtful; see the notes after them.", "values": {"sites": {"Y": {"Vzz_1e21_V_per_m2": -1.0, "asymmetry": 0.0}, "Pd1": {"Vzz_1e21_V_per_m2": -13.2, "asymmetry": 0.0, "isotope": "105Pd", "quadrupole_coupling_size_MHz": 210, "highest_NQR_line_MHz": 63.0}, "Pd2": {"Vzz_1e21_V_per_m2": -5.4, "asymmetry": 0.37, "isotope": "105Pd", "quadrupole_coupling_size_MHz": 86.2, "highest_NQR_line_MHz": 25.2}, "Al": {"Vzz_1e21_V_per_m2": -0.44, "asymmetry": 0.0, "Vzz_axis": "along c", "isotope": "27Al", "quadrupole_coupling_size_MHz": 1.57, "highest_NQR_line_MHz": 0.471}}}, "structure": {"cell": {"a": 4.08, "c": 7.051}, "sites": [["Y", "1a", 0, 0, 0], ["Pd", "1c", 0.5, 0.5, 0], ["Pd", "4i", 0, 0.5, 0.2942], ["Al", "1d", 0.5, 0.5, 0.5]], "relaxed_in": "r²SCAN", "starting_structure": "a calculated one from the Alexandria database"}, "ground_state": {"method": "r²SCAN", "program": "our DFT code", "energy_above_hull_meV_per_atom": 75, "magnetic_order": "none"}, "notes_on_the_results": {"notes": ["By Löwdin's projections, Al's p orbital along the axis of Vzz holds 0.80 electrons, and the two across it 0.71 each on average. These counts move charge from anions to cations, so they compare only between sites with like neighbours, and to about 0.03 electron. In our tests an imbalance of under 0.2 electron followed the gradient poorly.", "The gradient at Pd1 and Pd2 is what is left of large parts that cancel. In our repeats of gradients over 0.3 × 10²¹ V/m² that passed our other checks, our DFT code's and VASP's sizes differed by over a quarter at 3 of 36 sites of Pd and 12 of 55 of Pt.", "At Y, Pd1 and Pd2, a coarser mesh of k-points may change the gradient by up to a quarter, or by 0.04 × 10²¹ V/m² where it is small."]}, "run_times": {"this_property": ["Our DFT code, r²SCAN single point with electric field gradients (7 atoms, 3,136 k-points): 12 s on 16 vCPUs (AMD EPYC).", "Our DFT code, r²SCAN single point with electric field gradients (7 atoms, 1,536 k-points): 23 s on 4 vCPUs (Intel Xeon).", "Our DFT code, r²SCAN single point (7 atoms, 720 k-points): 19 s on 4 vCPUs (Intel Xeon).", "Together these used 6.0 vCPU-minutes."]}}